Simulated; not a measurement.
{"formula": "FeF3", "space_group": "Fd-3m", "property": "electric field gradients and quadrupole couplings", "method": {"name": "r²SCAN+U (U = 2.5 eV on Fe)", "program": "dft", "known_error": "In our tests on 74 crystals, none a known magnet or with a U, 83 quadrupole couplings lay typically 10% from the measured ones, but small ones can be far off, and in four salts with nearly degenerate d orbitals Fe's Mössbauer splittings were mostly 1.6 to 3 times too large."}, "notes": ["The gradients are for atoms at rest. Vzz is the tensor's principal value of largest size.", "The remaining notes are on the crystal's structure and ground state.", "A real form can lie above another if it is made at high pressure or temperature. DFT can also misrank two forms, as r²SCAN puts rutile above anatase, and hcp Co above bcc.", "In our tests on five chlorides and bromides, the gap in r²SCAN with a U was up to 1.5 eV too narrow. We have tested no fluoride, whose gap may be several eV too narrow.", "r²SCAN+U can choose the wrong magnetic order, or give one to a crystal that really has none."], "caution": "The crystal's structure or ground state is in some doubt; see the notes after the results.", "values": {"sites": {"Fe": {"Vzz_1e21_V_per_m2": -1.19, "asymmetry": 0.1}, "F": {"Vzz_1e21_V_per_m2": 11.2, "asymmetry": 0.22, "Vzz_axis": "along ⟨110⟩"}}}, "structure": {"origin_choice": 2, "cell": {"a": 10.363}, "sites": [["Fe", "16c", 0, 0, 0], ["F", "48f", 0.3106, 0.125, 0.125]], "relaxed_in": "r²SCAN+U (U = 2.5 eV on Fe)", "starting_structure": "a measured one from the Crystallography Open Database"}, "ground_state": {"method": "r²SCAN+U", "program": "dft", "energy_above_hull_meV_per_atom": 31, "magnetic_order": "antiferromagnetic"}, "notes_on_the_results": {"notes": ["By Löwdin's projections, F's p orbital along the axis of Vzz holds 1.81 electrons, and the two across it 1.94 each on average. These counts move charge from anions to cations, so they compare only between sites with like neighbours, and to about 0.03 electron. In our tests an imbalance of under 0.2 electron followed the gradient poorly.", "The gradients are those of the magnetic state, whose order, uneven filling of the orbitals or slight distortion can give a site a gradient or an asymmetry that the structure's symmetry forbids. Where it makes a site's atoms differ, the largest is given. Vzz runs from +10.2 to +11.2 at F.", "The remaining notes are on the crystal's structure and ground state.", "The crystal lies 31 meV per atom above another structure of this formula, a measured one (COD 1000476) in space group R-3c.", "In its magnetic order, a distortion shifts atoms by up to 0.01 Å, which is averaged out in the structure that is given."]}, "run_times": {"this_property": ["r²SCAN+U single point with electric field gradients (32 atoms, 72 k-points, spin-polarised): 28 s on 16 vCPUs (AMD EPYC).", "r²SCAN+U single point (32 atoms, 72 k-points, spin-polarised): 32 s on 16 vCPUs (AMD EPYC).", "Together these used 16 vCPU-minutes."]}}